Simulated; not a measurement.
{"formula": "Na3LaI6", "space_group": "C2", "property": "Bader charges", "method": {"name": "r²SCAN+rVV10, with Bader's analysis of the density", "program": "our DFT code", "known_error": "In our tests on over 100 crystals, our DFT code's and VASP's mean charges of an element differed by 0.01 e in the median, and by about 0.3 e at most, in perchlorates, where our DFT code's match a calculation with all the electrons."}, "notes": ["A Bader charge is not an oxidation state: in a salt it's usually smaller, and in an alloy it also counts how the atoms share the space.", "Our own script averages the atoms' charges, and gives any maximum of the density on a bond between two like atoms of a non-metal or metalloid to those atoms.", "The values leave out spin–orbit coupling.", "The remaining notes are on the crystal's structure and ground state.", "The gap of a halide in r²SCAN+rVV10 is typically 25 to 35% too narrow, by our tests.", "With spin–orbit coupling a gap in r²SCAN+rVV10 is usually too narrow, so it needn't be nearer the real one than the gap without."], "values": {"mean_charges_e": {"Na": 0.87, "La": 1.89, "I": -0.75}, "mean_basin_volumes_Å3": {"Na": 10.1, "La": 22.9, "I": 55.2}}, "structure": {"cell": {"a": 7.849, "b": 13.608, "c": 7.755, "beta": 109.94}, "sites": [["Na", "2a", 0, 0, 0], ["Na", "2a", 0, 0.3348, 0], ["Na", "2b", 0, 0.8348, 0.5], ["La", "2a", 0, 0.6662, 0], ["I", "4c", 0.2477, 0.8322, 0.2517], ["I", "4c", 0.2484, 0.6685, 0.7514], ["I", "4c", 0.2503, 0.5015, 0.2498]], "relaxed_in": "r²SCAN+rVV10", "starting_structure": "a calculated one, made by putting other elements into a structure from the Materials Project or the Crystallography Open Database and relaxing it with the learned potential PET-OMat"}, "ground_state": {"method": "r²SCAN+rVV10", "program": "our DFT code", "energy_above_hull_meV_per_atom": 32, "magnetic_order": "none"}, "run_times": {"this_property": ["Our DFT code, r²SCAN+rVV10 single point with Bader charges (10 atoms, 108 k-points): 30 s on 16 vCPUs (Intel Xeon)."]}}